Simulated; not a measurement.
{"formula": "Ag2SO4", "space_group": "Fddd", "property": "lattice thermal conductivity", "of": {"temperature_K": 600}, "method": {"name": "the phonons' Boltzmann equation with three-phonon, four-phonon and isotope scattering, and wave-like tunnelling between branches, on forces from r²SCAN", "program": "The DFT code, phono3py 4.13 and FourPhonon 1.3, with our own scripts for the force constants", "known_error": "In our tests near 300 K, some in PBEsol, crystals that were too anharmonic for this method or had imaginary modes came out at 0.3 to 4 times the measured value."}, "notes": ["Wavevectors q are in the reciprocal axes of the conventional cell.", "The remaining notes are on the crystal's structure and ground state.", "r²SCAN puts Cu's and Ag's filled d levels too high, so such a compound's gap is typically 0.8 to 1.5 eV too narrow, and can close."], "caution": "Some of these results are doubtful; see the notes after them.", "structure": {"origin_choice": 2, "cell": {"a": 5.573, "b": 10.963, "c": 12.541}, "sites": [["Ag", "16f", 0.125, 0.4263, 0.125], ["S", "8a", 0.125, 0.125, 0.125], ["O", "32h", 0.0267, 0.2955, 0.4436]], "relaxed_in": "r²SCAN", "starting_structure": "a measured one from the Crystallography Open Database"}, "values": {"conductivity_W_per_m_K": null}, "ground_state": {"method": "r²SCAN", "program": "dft", "energy_above_hull_meV_per_atom": 0, "magnetic_order": "none"}, "notes_on_the_results": {"notes": ["The conductivity isn't settled, since at 600 K the calculated widths of its phonons are on average 64.8% of their frequencies, counting none as over 100%, and we trust this perturbation theory only up to 8%. Without four-phonon scattering, whose calculated rates are unsure once they are so high, the mean width would be 18.2%. The fitted force constants give no imaginary phonon.", "The solution itself came to 1.37 W/(m K), as a mean over directions. That and the figures below may be far off, and count as no values. In our tests, crystals that were too anharmonic mostly came out at 0.4 to 0.9 times their measured conductivities, but CuI at 4 times. The force constants were fitted to the forces in 100 randomly displaced supercells, with Born charges found by perturbation theory with r²SCAN.", "By direction, the solution came to 1.29 W/(m K) along a, 1.41 along b and 1.41 along c.", "The heat capacity is 2.70 MJ/(m³ K). In displacements as large as classical thermal motion's, the cubic forces are 22% of the harmonic ones. The strongest bonds set that figure, which says little of a loosely held atom. Over all the modes, most of which carry little heat, the phonons' widths are on average 64.8% of their frequencies, and would be 18.2% without four-phonon scattering. Four-phonon collisions make 67% of the scattering of those that carry the heat.", "Half of the heat is carried by phonons below 104 cm⁻¹, and nine tenths below 569, in a spectrum that reaches 1121 and whose widest gap runs from 607 to 953. Half is carried by free paths of over 0.10 nm, in modes that hold 9.2% of the heat capacity. Half is carried by phonons that are faster than 1.3 km/s, and half by those that live longer than 0.09 ps. These medians follow whichever modes still carry the heat, so more scattering can raise them.", "By frequency, in steps of 100 cm⁻¹ from zero, the shares of the heat are 46, 27, 6, 0, 10, 5 and 2%, with 3% above 700. By branch, counted from the lowest at each wavevector, the first 6 carry 11, 14, 5, 2, 1 and 1%, and the other 36 together 66%.", "These are the 8 modes with the largest shares of the heat on this mesh of 540 wavevectors, each with its number of equivalent wavevectors, its frequency, speed and lifetime, and their joint share: branch 3 at q = (0, 1/5, 0), ×2, 22 cm⁻¹, 3.5 km/s, 0.72 ps, 2.7%; branch 2 at q = (1/9, 0, 0), ×2, 11 cm⁻¹, 1.7 km/s, 2.1 ps, 2.1%; branch 2 at q = (1/9, 1/5, 1/3), ×8, 22 cm⁻¹, 1.8 km/s, 0.34 ps, 1.4%; branch 2 at q = (2/9, 1/5, 1/3), ×8, 26 cm⁻¹, 1.5 km/s, 0.41 ps, 1.0%; branch 1 at q = (1/9, 0, 1/3), ×4, 14 cm⁻¹, 1.5 km/s, 0.54 ps, 0.9%; branch 2 at q = (1/9, 0, 1/3), ×4, 20 cm⁻¹, 1.8 km/s, 0.37 ps, 0.9%; branch 14 at q = (1/9, 2/5, 2/3), ×8, 101 cm⁻¹, 3.1 km/s, 0.09 ps, 0.8%; branch 2 at q = (0, 1/5, 1/3), ×4, 16 cm⁻¹, 1.3 km/s, 0.61 ps, 0.8%. The modes nearest Γ also stand for the longer waves that the mesh misses, so their shares, and those of the lowest frequencies, depend on the mesh. The four-phonon rates are sampled at random, so the lifetime and share of a mode that is scattered mostly that way can be far off.", "It would be 14% higher without four-phonon scattering, the same with one isotope of each element, and the same by relaxation times. Tunnelling between modes gives 97% of it, or 1.3 W/(m K), which is left out of the shares of the heat above. In grains of 100 nm, whose walls scatter every phonon, it is 1.37 W/(m K), or 100% as much. Of the heat in those grains, tunnelling aside, half is carried below 104 cm⁻¹ and nine tenths below 569, and the lowest three branches carry 30%. With the bulk crystal's tunnelling, the conductivity within such a grain is 1.29 W/(m K) along a, 1.41 along b and 1.41 along c. Tunnelling isn't calculated again for the mean values without four-phonon scattering, with one isotope of each element and in grains, but is held at 1.3 W/(m K).", "By the fitted force constants, the lowest optical mode at Γ is 32 cm⁻¹, with 66% of its kinetic energy on Ag and 29% on O; and the lowest mode of the waves that double the cell, at the zone-boundary point q = (0, 0, 1), is 23 cm⁻¹, with 84% of its kinetic energy on Ag and 11% on O. Under 40 cm⁻¹ the fit can be off by tens of cm⁻¹, and can hide a weak instability.", "At 600 K its phonons are strongly damped. Heat then also shifts their frequencies, which is left out, and can change the value by a third or more. The widths and the four-phonon share may be too high, and the conductivity too low, since the crystal has stiff bonds, with phonons up to 1121 cm⁻¹, and where such bonds swing, as in a molecular ion, this method can overstate four-phonon scattering.", "A separate calculation of its harmonic spectrum, by frozen waves, found no imaginary mode at its own wavevectors.", "The remaining notes are on the crystal's structure and ground state.", "Its cell's b ends 7% longer than in the measured structure from which it began, which is beyond the usual error."]}, "run_times": {"this_property": ["Drawing of randomly displaced supercells: 2 s on 4 vCPUs (Intel Xeon).", "r²SCAN single point, 98 runs: from 8 s (56 atoms, 2×2×2 k-mesh) to 54 s (70 atoms, 2×2×2 k-mesh) on 16 vCPUs, summing to 27 min.", "r²SCAN single point, 6 runs: from 21 s to 27 s (both of those: 56 atoms, 6 k-points) on 4 vCPUs (AMD EPYC), summing to 2.3 min.", "r²SCAN DFPT permittivity and Born charges with their ground state (14 atoms, 96 k-points, further k-points of its own for the field's response): 29 s on 16 vCPUs (AMD EPYC).", "phono3py and FourPhonon, phonon Boltzmann transport with three-phonon scattering and randomly sampled four-phonon processes, after a fit of force constants to given forces (14 atoms, 540 three-phonon q-points): 4.3 min on 16 vCPUs (AMD EPYC).", "Together these used 8.6 vCPU-hours."]}}